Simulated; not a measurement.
{"subject": "Diffusion of one Ru adatom on Cu(111) with a quarter monolayer of S", "series": ["Adatoms on Cu(111) with a quarter monolayer of S, in which the adatom changes", "Ru adatoms on Cu(111), with a quarter monolayer of an adsorbate, in which the adsorbate changes"], "substrate": "The cell has Cu₆₄S₄ and one adatom, in 10.07 × 10.07 Å at 60°, and is 23.3 Å high. It was cut from the fcc crystal (a = 3.561 Å in r²SCAN+rVV10), with close-packed rows along x, and its lowest 32 atoms are held. The added element's arrangement is a chosen model, p(2×2) and begun in the fcc hollows, and wasn't compared with others, such as mixed, clustered or misfitted ones. The clean slab was relaxed in each semilocal method, also from one random shake, which found nothing lower by over 0.02 eV. No other reconstruction was tried, whatever the real face does.", "method": {"r²SCAN+rVV10": "Plane-wave PAW in the DFT code, with a cutoff of 450 eV (the middle of a smooth one), 3 × 3 k-points centred on Γ, Gaussian smearing of 0.15 eV extrapolated to zero, and a dipole correction. Spin is collinear, with a free moment. Each site and saddle is converged to 0.03 eV/Å on DFT's own forces, and each saddle's DFT curvature along its path is negative or nearly zero, unless a doubt says otherwise. Forces had an SCF tolerance of 1e-6 eV an atom, which is looser than the default. Each energy had the default, and the program's search for lower electronic states.", "PBEsol": "Converged in the same way at its own lattice constant (+0.1%), with a cutoff of 420 eV. r²SCAN+rVV10's points didn't give its barriers, so it had a search of its own, from those paths.", "RPBE": "Converged in the same way at its own lattice constant (+3.2%), with a cutoff of 420 eV. r²SCAN+rVV10's points didn't give its barriers, so it had a search of its own, from those paths.", "search": "The learned potential PET-MAD-S v1.6.0, corrected to this case's 57 r²SCAN+rVV10 points, proposed the structures. From 9 unlike places it found 9 sites and traced 32 paths between sites. Exchange with the surface's atoms isn't covered. Every energy here is DFT's, but which sites a saddle joins, and the stability of each point in other directions, rest on that corrected potential.", "left_out": "The energies have no zero-point or thermal part, and no spin–orbit coupling. The cell is neutral, and the surface has no defects but those named."}, "known_errors": ["No measurement on a strained, capped, alloyed or partly covered metal was compared. Against 87 measured barriers on flat faces, mostly of metals, r²SCAN+rVV10's median error is 26% (0.08 eV), more often too high than too low, which misses our mark of 20%. Between cases that share an adatom or a substrate and differ by over 0.1 eV, it has the right order in 169 of 186 pairs, with a mean error of 47% of the mean difference. The measurements have errors too, and those of different laboratories sometimes differ severalfold. On the 67 that all three have, the median errors are 25% in r²SCAN+rVV10, 26% in PBEsol and 19% in RPBE.", "Against 26 measured adsorption energies of metal atoms, nearly all on metals, r²SCAN+rVV10's median error is 26% (0.53 eV; always guessing the measured median gives 15%), and it binds too strongly in 21. That misses our mark of 10%.", "A harder search from other starts, begun on another potential, was made for 24 random cases of this sort. It changed none of 31 barriers by over 0.03 eV, and 2 more had a value in only one of the searches. Rearranged structures are only met by chance, and it met one over 0.1 eV below the usual search's lowest in 1 of those cases. In one its lowest site was 1.6 eV (20%) higher.", "In 15 random cases on flat metals, two more layers with a finer k-mesh and more vacuum changed barriers by a mean of 0.01 eV (2% of their mean size) and at most 0.03 eV, and adsorption energies by a mean of 0.04 eV (1% or less of their mean size) and at most 0.14 eV. In 1 case the larger cell gave no barrier. In one more the two cells' lowest sites were unlike structures, 2.8 eV apart.", "In 11 random cases on flat metals, a wider cell changed barriers by a mean of 0.01 eV (3% of their mean size) and at most 0.07 eV, and adsorption energies by a mean of 0.04 eV (1% of their mean size) and at most 0.11 eV. In one more the two cells' lowest sites were unlike structures, 1.1 eV apart."], "meanings": "An adsorption energy is from the clean slab and the free atom, and is negative where the atom binds. A barrier for hopping is the highest saddle on the lowest route that was found from the adatom's lowest site to a copy of it, less that site's energy. A structure counts as rearranged, and not as a site, if an atom of the slab has left its place, or if the adatom lies over 2 Å below where it would touch the slab from above (by covalent radii). The capping S isn't counted in that height, so a site may lie between the caps or under them. At a site the S may have moved to the next hollow, but not off the slab.", "doubts": ["Some of these results are doubtful; see the notes after them."], "energies_eV": {"barrier for hopping, in the easiest direction": {"r²SCAN+rVV10": 0.624, "PBEsol": 0.897, "RPBE": 0.79}, "adsorption energy": {"r²SCAN+rVV10": -5.09, "PBEsol": -6.214, "RPBE": -4.535}}, "agreement_between_methods": ["The barrier for hopping spans 0.273 eV among these 3 methods, or 35% of their mean size.", "The adsorption energy spans 1.679 eV among these 3 methods, or 32% of their mean size.", "They agree on the sign of each energy that more than one of them gives."], "rates_per_second": {"about": "At 25, 100, 250 and 400 °C, for crossing one copy of that saddle from the site that its barrier counts from, by transition-state theory with no tunnelling or recrossing. The prefactors haven't been checked against measurements, and an error of 0.1 eV in a barrier changes a rate 49-fold at 25 °C and 5.6-fold at 400 °C.", "hopping, in the easiest direction": {"prefactor": "6.2e12, 7.8e12, 1.1e13, 1.4e13 (assumed to be kT/h, so these rates may be tenfold off or more)", "r²SCAN+rVV10": "1.8e2, 2.9e4, 1.1e7, 3.0e8", "PBEsol": "4.3e-3, 6.0e0, 2.5e4, 2.7e6", "RPBE": "2.8e-1, 1.7e2, 2.7e5, 1.7e7", "fastest_over_slowest": "4.1e4, 4.9e3, 4.3e2, 1.1e2"}}, "routes_in_r²SCAN+rVV10": {"barrier for hopping, in the easiest direction": "Routes of this height span the whole plane. On the corrected potential one of them has 5 moves, of 1.0, 1.0, 1.2, 1.9 and 1.2 Å, and advances by (-5.0, 0.0) Å. At its highest saddle it is mostly the surface's atoms that move."}, "sites_and_saddles_in_r²SCAN+rVV10": {"lowest site": {"nearest_neighbours_A": "1 S at 2.30, 2 S at 2.33, 1 Cu at 2.43, 2 Cu at 2.63", "height_over_the_clean_slab's_outermost_atom_A": 0.31, "most_displaced_atom_of_the_slab": "S, by 1.58 Å, with its neighbours 2 Cu at 2.29, 1 Ru at 2.30, 1 Cu at 2.37 Å", "adatom's_Bader_charge_e": 0.51, "adatom's_Hirshfeld_moment_muB": 1.2, "cell's_moment_muB": 1.66, "change_in_the_work_function_eV": -0.46, "atoms_around_the_adatom_A": "Ru 0.00 0.00 0.00; S 0.00 2.29 -0.18; S 2.27 -0.50 -0.10; S -2.27 -0.50 -0.10; Cu 0.00 1.05 -2.19; Cu -1.23 -1.27 -1.95; Cu 1.23 -1.27 -1.95; Cu 2.51 0.95 -1.86; Cu -2.51 0.95 -1.86; Cu 0.00 -3.38 -1.92; Cu 1.25 3.18 -1.87; Cu -1.25 3.18 -1.87"}, "saddle of the hop": {"energy_over_the_lowest_site_eV": 0.624, "nearest_neighbours_A": "1 S at 2.34, 1 S at 2.35, 1 Cu at 2.42, 2 Cu at 2.60", "height_over_the_clean_slab's_outermost_atom_A": 0.34, "most_displaced_atom_of_the_slab": "S, by 1.84 Å, with its neighbours 1 Cu at 2.17, 1 Cu at 2.19, 1 Cu at 2.53 Å", "adatom's_Bader_charge_e": 0.52, "adatom's_Hirshfeld_moment_muB": 2.21, "cell's_moment_muB": 2.91, "change_in_the_work_function_eV": -0.46, "adatom's_rough_share_of_the_motion_along_the_path": 0.04, "atoms_around_the_adatom_A": "Ru 0.00 0.00 0.00; S 2.31 0.33 -0.13; S -2.31 0.41 -0.14; Cu 0.02 -1.21 -2.09; Cu 1.24 1.14 -1.98; Cu -1.22 1.15 -1.99; Cu -2.52 -1.02 -1.91; S 0.05 -3.31 -0.33; Cu 2.56 -1.06 -1.91; Cu -0.06 3.30 -1.98; Cu 0.01 0.39 -4.01; Cu -1.35 -3.25 -2.01; Cu 1.42 -3.27 -2.02"}}, "in_the_other_searches": {"PBEsol": {"lowest site": {"nearest_neighbours_A": "1 S at 2.24, 2 S at 2.29, 1 Cu at 2.41, 2 Cu at 2.62", "size_of_the_adatom's_moment_muB": 0.0}, "saddle of the easiest hop": {"nearest_neighbours_A": "1 S at 2.18, 1 S at 2.21, 1 Cu at 2.39, 1 Cu at 2.60, 1 Cu at 2.62", "size_of_the_adatom's_moment_muB": 0.0}}, "RPBE": {"lowest site": {"nearest_neighbours_A": "3 S at 2.23, 1 Cu at 2.36", "size_of_the_adatom's_moment_muB": 0.0}, "saddle of the easiest hop": {"nearest_neighbours_A": "1 S at 2.21, 1 S at 2.25, 1 Cu at 2.47, 1 Cu at 2.67, 1 Cu at 2.81, 1 Cu at 2.92", "size_of_the_adatom's_moment_muB": 0.81}}}, "clean_surface": {"work_function_eV": {"r²SCAN+rVV10": 5.66, "PBEsol": 5.49, "RPBE": 5.42}}, "free_atom": {"moment_muB": {"r²SCAN+rVV10": 4.0, "PBEsol": 4.0, "RPBE": 4.0}}, "notes_on_the_results": {"doubts": ["PBEsol converged on a lower saddle than the one given, which the search's last paths don't include, so it may have missed a lower route.", "The methods give the adatom unlike spins at its lowest site, with 1.2 μB in r²SCAN+rVV10, 0.0 μB in PBEsol and 0.0 μB in RPBE."]}, "run_times": ["r²SCAN+rVV10 relaxation of a bulk metal in the DFT code (1 atoms): 8 s on 8 vCPUs (AMD EPYC).", "r²SCAN+rVV10 relaxation of a clean slab (68 atoms): 493 s on 16 vCPUs (AMD EPYC).", "search for sites and paths on the learned potential PET-MAD-S v1.6.0 (69 atoms): 450 s on 8 vCPUs (AMD EPYC).", "r²SCAN+rVV10 single points that steer the search in the DFT code, 14 runs (69 atoms): 133 to 466 s each on 16 vCPUs (AMD EPYC, Intel Xeon).", "search for sites and paths on the learned potential PET-MAD-S v1.6.0, corrected to the DFT points so far, 2 runs (69 atoms): 943 to 1,099 s each on 8 vCPUs (AMD EPYC).", "r²SCAN+rVV10 points that settle a minimum, and its search for lower states, in the DFT code, 2 runs (69 atoms): 253 to 763 s each on 16 vCPUs (AMD EPYC, Intel Xeon 6975P-C).", "r²SCAN+rVV10 points that settle a saddle, and its search for lower states, in the DFT code, 6 runs (69 atoms): 415 to 1,556 s each on 16 vCPUs (AMD EPYC, AMD EPYC 9755, Intel Xeon).", "search for sites and paths on the learned potential PET-MAD-S v1.6.0, corrected to the DFT points so far, 12 runs (69 atoms): 658 to 2,809 s each on 16 vCPUs (AMD EPYC, Intel Xeon).", "r²SCAN+rVV10 single point of a clean slab, with the search for lower states, in the DFT code (68 atoms): 290 s on 16 vCPUs (AMD EPYC).", "r²SCAN+rVV10 states of a free atom in the DFT code (1 atoms): 40 s on 8 vCPUs (AMD EPYC).", "PBEsol relaxation of a bulk metal in the DFT code (1 atoms): 7 s on 8 vCPUs (AMD EPYC).", "PBEsol relaxation of a clean slab, 2 runs (68 atoms): 17 to 183 s each on 16 vCPUs (AMD EPYC).", "PBEsol single point of a clean slab, with the search for lower states, in the DFT code (68 atoms): 166 s on 16 vCPUs (AMD EPYC).", "PBEsol states of a free atom in the DFT code (1 atoms): 14 s on 8 vCPUs (AMD EPYC).", "PBEsol points that settle a minimum, and its search for lower states, in the DFT code, 2 runs (69 atoms): 300 to 543 s each on 16 vCPUs (AMD EPYC, AMD EPYC 9755).", "PBEsol points that settle a saddle, and its search for lower states, in the DFT code, 5 runs (69 atoms): 767 to 1,275 s each on 16 vCPUs (AMD EPYC, AMD EPYC 9755, Intel Xeon, Intel Xeon 6975P-C).", "PBEsol single points that steer the search in the DFT code, 6 runs (69 atoms): 120 to 306 s each on 16 vCPUs (AMD EPYC, Intel Xeon).", "RPBE relaxation of a bulk metal in the DFT code (1 atoms): 6 s on 8 vCPUs (AMD EPYC).", "RPBE relaxation of a clean slab, 2 runs (68 atoms): 23 to 260 s each on 16 vCPUs (AMD EPYC).", "RPBE single point of a clean slab, with the search for lower states, in the DFT code (68 atoms): 216 s on 16 vCPUs (AMD EPYC).", "RPBE states of a free atom in the DFT code (1 atoms): 16 s on 8 vCPUs (AMD EPYC).", "RPBE points that settle a minimum, and its search for lower states, in the DFT code, 3 runs (69 atoms): 261 to 613 s each on 16 vCPUs (AMD EPYC, Intel Xeon).", "RPBE points that settle a saddle, and its search for lower states, in the DFT code, 7 runs (69 atoms): 370 to 807 s each on 16 vCPUs (AMD EPYC, Intel Xeon, Intel Xeon 6975P-C).", "RPBE single points that steer the search in the DFT code, 16 runs (69 atoms): 54 to 526 s each on 16 vCPUs (AMD EPYC, AMD EPYC 9755, AMD EPYC 9R45, Intel Xeon)."]}